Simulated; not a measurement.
{"formula": "YCo9Si4", "space_group": "I4/mcm", "property": "vacancy", "of": {"defect": "Y vacancy", "charge": 0}, "method": {"name": "r²SCAN supercell, relaxed in a fixed cell", "program": "dft", "known_error": "In 25 pure metals the vacancy's energy was 0.3 eV from the measured one on average and up to 1.1 eV off; no alloy or metallic compound was checked, and of magnetic compounds only two oxides, whose O vacancies were 0.3 and 0.9 eV too high."}, "notes": ["It is in a ferromagnetic supercell of 112 atoms that repeats every 10.8 Å.", "In the compound the chemical potential of Y is at most its element's, and wherever it is lower, the vacancy costs less by as much.", "The remaining notes are on the crystal's structure and ground state.", "r²SCAN puts the magnetic metals Cr, Fe and Co too low in energy beside many of their compounds, so one that has been made can seem unstable, most of all where that element is among its competing phases.", "r²SCAN can give a metal moments that are too large, or that the real one lacks, and can choose the wrong order."], "values": {"formation_energy_with_its_atom_put_in_its_element_eV": 5.4, "the_same_with_no_atom_moved_eV": 5.47, "element_as": "hcp Y (space group P6_3/mmc, ferromagnetic in r²SCAN, unlike the real metal; the moments lower that metal by about 40 meV per Y atom)", "change_of_net_moment_muB": -2.2}, "structure": {"cell": {"a": 7.645, "c": 11.542}, "sites": [["Y", "4a", 0, 0, 0.25], ["Co", "4d", 0, 0.5, 0], ["Co", "16k", 0.0685, 0.196, 0], ["Co", "16l", 0.1297, 0.6297, 0.3194], ["Si", "16l", 0.1672, 0.6672, 0.1247]], "relaxed_in": "r²SCAN", "starting_structure": "a calculated one from the Materials Project"}, "ground_state": {"method": "r²SCAN", "program": "dft", "energy_above_hull_meV_per_atom": 9, "magnetic_order": "ferromagnetic"}, "notes_on_the_results": {"notes": ["Relaxing moves the nearest atoms: 16 Co by 0.01 Å outwards; 8 Si by 0.05 Å inwards.", "A learned potential (PET-OMat) gave DFT its first guess, and found no other low minimum by pushing the atoms around this vacancy."]}, "run_times": {"this_property": ["Choice of a supercell: 2 s on 16 vCPUs (AMD EPYC).", "The learned potential PET-OMat, relaxations of a supercell with a vacancy (111 atoms, 1 defect position): 48 s on 16 vCPUs (AMD EPYC).", "r²SCAN relaxation in a fixed cell, 2 runs (3×3×3 k-mesh, spin-polarised): 6.1 min (112 atoms, 4 steps) and 6.3 min (111 atoms, 3 steps) on 16 vCPUs (Intel Xeon).", "r²SCAN single point, 4 runs (spin-polarised): from 31 s (28 atoms, 108 k-points) to 7.8 min (111 atoms, 108 k-points) on 16 vCPUs, summing to 16 min.", "Together these used 7.8 vCPU-hours.", "Its runs, timed or not, include those on the perfect crystal, but not any shared ones behind its element's energy."]}}